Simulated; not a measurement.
{"formula": "Mg3Rh4Ge", "space_group": "P4/mmm", "property": "plasma frequency and Fermi velocity", "method": {"name": "r²SCAN", "program": "The DFT code and BoltzTraP2 26.3.1", "known_error": "In our tests on 28 metals, its plasma frequencies missed the measured ones by 13% in the median and were mostly too high, most of all in the magnets Fe and FeSn, at 1.7 and 2.6 times the measured."}, "notes": ["BoltzTraP2 interpolated the bands from 180 irreducible k-points. The sums over the Fermi surface are at 300 K, without spin–orbit coupling. The plasma frequency is Drude's, unscreened. All electrons are taken to have one mean free path λ, which isn't calculated. Correlations that make electrons heavier are left out."], "values": {"plasma_frequency_eV": 5.69, "rms_fermi_velocity_1e5_m_per_s": 7.59, "resistivity_times_mean_free_path_1e-16_ohm_m2": 12.1, "lowest_plasma_frequency_eV": 5.2, "highest_plasma_frequency_eV": 5.92, "resistivity_times_mean_free_path_along_best_axis_1e-16_ohm_m2": 11.1, "resistivity_times_mean_free_path_along_worst_axis_1e-16_ohm_m2": 14.5}, "structure": {"cell": {"a": 4.308, "c": 6.139}, "sites": [["Mg", "1a", 0, 0, 0], ["Mg", "1b", 0, 0, 0.5], ["Mg", "1c", 0.5, 0.5, 0], ["Rh", "4i", 0, 0.5, 0.2616], ["Ge", "1d", 0.5, 0.5, 0.5]], "relaxed_in": "r²SCAN", "starting_structure": "a calculated one from the Open Quantum Materials Database"}, "ground_state": {"method": "r²SCAN", "program": "dft", "energy_above_hull_meV_per_atom": 0, "magnetic_order": "none"}, "notes_on_the_results": {"notes": ["The plasma frequency is 5.92 eV in the ab plane and 5.20 along c, with a root mean square of 5.69. On their own k-mesh, these sums have 0.31 states per eV and atom at the Fermi level.", "The resistivity times λ is 11.1 × 10⁻¹⁶ Ω m² in the ab plane and 14.5 along c, with a harmonic mean of 12.1."]}, "run_times": {"this_property": ["r²SCAN single point with band energies, 2 runs (8 atoms, 392 k-points): 11 s (bands at 75 k-points) and 24 s (bands at 180 k-points) on 4 vCPUs (AMD EPYC).", "r²SCAN single point with band energies (8 atoms, 392 k-points, bands at 320 k-points): 14 s on 16 vCPUs (AMD EPYC).", "BoltzTraP2, band interpolation and Boltzmann transport, 2 runs (8 atoms, 7 bands): 13 s (75 irreducible k-points) and 13 s (180 irreducible k-points) on 4 vCPUs (AMD EPYC).", "Together these used 7.8 vCPU-minutes."]}}